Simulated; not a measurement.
{"formula": "Sr4Cu3In", "space_group": "Pmm2", "property": "optical response and colour of a metal", "method": {"name": "r²SCAN", "program": "dft", "known_error": "In our tests on 21 metals, its reflectance near 633 nm missed the measured one by 4 percentage points in the median, but by 19 to 28 in copper, TiN and AuAl₂, and in an earlier test by 38 in VN."}, "notes": ["The spectrum is that of independent particles, without local fields or spin–orbit coupling. The free electrons' damping isn't calculated, but taken as 0.1 eV. The transitions between bands are smeared by 0.1 eV, and their lifetimes, which would smooth peaks and dips, are left out.", "A reflectance is a flat surface's at normal incidence, and the colour is that of its mirror reflection in daylight. They and ε are means over polarisations. The film is free-standing and has that mean ε, and the sunlight is AM1.5G. The sphere is far smaller than the wavelength, and a value for a range is a mean over photon energy.", "r²SCAN puts the filled d bands of Cu too high, so any transitions from them begin too low, in a true metal by some tenths of an eV.", "The lowest plasmon is taken as the first energy at which ε₁ rises through zero with an ε₂ under 2, or under 5 if that zero is sharp. The strongest peak of energy loss can lie far higher. Over 8 eV ε₁ often grazes zero, so the plasmon can be many eV wide, and another zero could have counted. Its energy hasn't been tested against measurement."], "values": {"unscreened_plasma_energy_of_free_electrons_eV": 3.32, "least_unscreened_plasma_energy_over_polarisations_eV": 2.32, "polarisation_of_plasmon_and_onset": "along b", "lowest_plasmon_eV": 9.64, "interband_onset_eV": null, "reflectance_percent": {"450 nm": 47, "550 nm": 63, "633 nm": 64, "650 nm": 65}, "permittivity_at_633_nm": {"ε1": -8.2, "ε2": 8.7}, "interband_ε2": {"0.5 eV": 69, "0.75 eV": 45, "1 eV": 26, "1.25 eV": 19, "1.5 eV": 16, "2 eV": 8.4, "3 eV": 4.7, "5 eV": 2.7}, "plasmonic_quality_−ε1/ε2_at_633_nm": 0.94, "colour_CIELAB": {"L*": 83, "a*": -3, "b*": 14, "C*": 14}, "sunlight_absorbed_by_an_opaque_piece_percent": 35, "daylight_through_a_10_nm_film_percent": 49, "width_of_hyperbolic_range_eV": 0.0, "absorption_of_a_small_sphere_in_water_um2_per_um3": {"400 to 700 nm": 41, "700 to 1350 nm": 6.5}, "mean_interband_ε2_from_800_to_2500_nm": 32}, "structure": {"cell": {"a": 4.556, "b": 4.529, "c": 11.784}, "sites": [["Sr", "1a", 0, 0, 0], ["Sr", "1b", 0, 0.5, 0.3011], ["Sr", "1c", 0.5, 0, 0.5108], ["Sr", "1d", 0.5, 0.5, 0.7792], ["Cu", "1a", 0, 0, 0.6914], ["Cu", "1b", 0, 0.5, 0.5983], ["Cu", "1c", 0.5, 0, 0.2115], ["In", "1d", 0.5, 0.5, 0.0894]], "relaxed_in": "r²SCAN", "starting_structure": "a calculated one from the Alexandria database"}, "ground_state": {"method": "r²SCAN", "program": "dft", "energy_above_hull_meV_per_atom": 82, "magnetic_order": "none"}, "notes_on_the_results": {"notes": ["The free electrons' plasma energy is 3.32 eV (3.3 along a, 4.1 along b and 2.3 along c). The plasmon is given for light polarised along b, where the crystal conducts best. With the transitions between bands, the lowest plasmon lies at 9.64 eV, where that polarisation's ε₁ rises through zero and ε₂, with the free electrons' part, is 0.64.", "For light polarised along b, the ε₂ of the transitions between bands is already over 1 at 0.3 eV, the lowest energy that is looked at, so no onset is given. A clear window, in which it stays under 1 just above the plasmon, is looked for only where the plasmon lies under 5 eV.", "At 633 nm, by axis, ε is −5.0 + 7.0i along a, −13 + 7.4i along b and −6.5 + 12i along c. Depending on the polarisation, it reflects 56% along a, 78% along b and 59% along c, a contrast of 22 points.", "Between 0.5 and 5 eV, a small sphere of it in water absorbs with its most prominent peak at 4.44 eV, where its cross-section for each volume is 104 μm² per μm³ and ε is −2.1 + 2.7i for the polarisation that absorbs most. The sphere's plasmon needs ε₁ near −3.5 and a small ε₂.", "From 4.73 eV to 5.34 eV, ε₁ is negative for one polarisation and positive for another, and that is the widest of several such stretches. But to count as hyperbolic it has to be larger in size than ε₂ in both, and no such range is 0.05 eV wide. Within that stretch it comes nearest at 5.04 eV, where ε is 0.30 + 3.2i along a, −0.24 + 2.4i along b and −0.83 + 2.5i along c."]}, "run_times": {"this_property": ["r²SCAN single point with independent-particle optics (8 atoms, 240 k-points, 120-point k-mesh for the optics, 143 bands, k·p interpolation between the k-points): 1.9 min on 4 vCPUs (AMD EPYC)."]}}